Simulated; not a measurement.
{"formula": "SrPtSi", "space_group": "P2_13", "property": "relaxed structure and formation energy", "method": {"name": "r²SCAN", "program": "our DFT code", "known_error": "On alloys and other crystals with few anions or none in our tests, it missed measured formation enthalpies by 0.05 eV per atom and volumes by 1.5% on average."}, "notes": ["A learned potential took the relaxation's first steps, and DFT finished it. No distortion of lower symmetry was looked for, except any that an order of spins or orbitals brings, so the crystal may be unstable against one.", "The values with spin–orbit coupling rest on a further run, with no atom moved. All the others leave it out. In our tests on six compounds, our DFT code and VASP differed by 0.01 eV per atom on average in the coupling's effect on the formation energy.", "The hull is built from a list of measured and predicted phases of these elements, in the same method. Most of those were relaxed by a learned potential and then loosely by DFT, which in a few left the potential's cell as it was.", "In our tests the cohesive energies of 22 transition metals missed by 0.4 eV per atom on average, and a compound carries its elements' errors in proportion.", "The states at the Fermi level are averaged over about 0.1 eV.", "The formation energy is relative to fcc Sr (ferromagnetic in r²SCAN, unlike the real metal; the moments lower it by about 8 meV per atom), fcc Pt and diamond Si.", "Our list of phases has no other structure of this formula, so none was compared."], "structure": {"cell": {"a": 6.51}, "sites": [["Sr", "4a", 0.1184, 0.1184, 0.1184], ["Pt", "4a", 0.8385, 0.8385, 0.8385], ["Si", "4a", 0.4091, 0.4091, 0.4091]], "relaxed_in": "r²SCAN", "before_relaxation": {"source": "a calculated one from the Materials Project", "space_group": "P2_13", "cell": {"a": 6.513}, "sites": [["Sr", "4a", 0.1182, 0.1182, 0.1182], ["Pt", "4a", 0.8383, 0.8383, 0.8383], ["Si", "4a", 0.4087, 0.4087, 0.4087]]}}, "values": {"formation_energy_eV_per_atom": -1.095, "energy_above_hull_meV_per_atom": 0, "cohesive_energy_eV_per_atom": 5.14, "band_gap_eV": 0.0, "states_at_fermi_level_per_eV_per_atom": 0.17, "unenhanced_sommerfeld_coefficient_mJ_per_K2_per_mol_of_atoms": 0.41, "density_g_per_cm3": 7.48, "volume_Å3_per_atom": 22.99, "magnetic_order": "none", "formation_energy_with_spin_orbit_eV_per_atom": -1.078, "band_gap_with_spin_orbit_eV": 0.0, "states_at_fermi_level_with_spin_orbit_per_eV_per_atom": 0.17, "dimensions_of_bonding": 3, "is_polar": false, "nearest_neighbours_Å": {"Pt–Si": 2.35, "Sr–Pt": 3.16}, "neighbours": {"Sr": "4 Pt (1 at 3.16 and 3 at 3.31 Å), 7 Si (1 at 3.28, 3 at 3.37 and 3 at 3.70 Å) and 6 Sr at 3.99 Å [3 more Pt at 3.83 Å]", "Pt": "3 Si at 2.35 Å and 4 Sr (1 at 3.16 and 3 at 3.31 Å)", "Si": "3 Pt at 2.35 Å and 4 Sr (1 at 3.28 and 3 at 3.37 Å) [3 more Sr at 3.70 Å]"}, "lowest_mixture_of_other_formulas": [{"formula": "Sr3Pt4Si2", "space_group": "C2/m", "share_of_atoms": 0.5, "formation_energy_eV_per_atom": -0.997, "structure_is_from": "Alexandria"}, {"formula": "Sr3Pt2Si4", "space_group": "C2/m", "share_of_atoms": 0.5, "formation_energy_eV_per_atom": -0.886, "structure_is_from": "Alexandria"}], "energy_above_that_mixture_meV_per_atom": -153}, "notes_on_the_results": {"notes": ["The relaxed crystal is itself among the listed phases, one from the Materials Project, and the Materials Project or the COD lists a sample in its space group.", "No lower state came from starting with parallel spins.", "Its electrons could fill whole bands, but these overlap the next by at least 1.03 eV."]}, "run_times": {"relaxation_and_ground_state": ["Our DFT code, r²SCAN single point, 5 runs (12 atoms): from 4 s (128 k-points, light settings) to 29 s (128 k-points, spin-polarised, light settings) on 4 vCPUs (AMD EPYC), summing to 77 s.", "Our DFT code, r²SCAN relaxation (12 atoms, 128 k-points, 4 steps): 21 s on 4 vCPUs (AMD EPYC).", "Our DFT code, r²SCAN single point with band energies (12 atoms, 250 k-points, bands at 58 k-points): 11 s on 16 vCPUs (AMD EPYC).", "Our DFT code, r²SCAN single point with density of states (12 atoms, 5×5×5 k-mesh, 10×10×10 k-mesh for the density of states): 8 s on 16 vCPUs (AMD EPYC).", "Our DFT code, r²SCAN+SOC single point with density of states (12 atoms, 5×5×5 k-mesh, 10×10×10 k-mesh for the density of states): 65 s on 16 vCPUs (AMD EPYC).", "Together these used 29 vCPU-minutes."]}}